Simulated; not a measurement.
{"formula": "YbGaAl", "space_group": "P6_3/mmc", "property": "Bader charges", "method": {"name": "r²SCAN, with Bader's analysis of the density", "program": "our DFT code", "known_error": "In our tests on over 100 crystals, our DFT code's and VASP's mean charges of an element differed by 0.01 e in the median, and by about 0.3 e at most, in perchlorates, where our DFT code's match a calculation with all the electrons."}, "notes": ["A Bader charge is not an oxidation state: in a salt it's usually smaller, and in an alloy it also counts how the atoms share the space.", "Our own script averages the atoms' charges, and gives any maximum of the density on a bond between two like atoms of a non-metal or metalloid to those atoms.", "Electrons between the atoms, as in an electride, count as an atom's unless the density has a maximum there.", "The values leave out spin–orbit coupling.", "The remaining notes are on the crystal's structure and ground state.", "A real form can lie above another if it is made at high pressure or temperature. DFT can also misrank two forms, as r²SCAN puts rutile above anatase, and hcp Co above bcc.", "r²SCAN binds trivalent Yb too weakly, by about 0.6 eV for each Yb atom beyond its usual error, and divalent YbCl₂ by 0.4, in our tests against measurement. It also puts Yb's filled 4f levels too high, which narrows the gap of a compound of divalent Yb or closes it."], "caution": "The crystal's structure or ground state is in some doubt; see the notes after the results.", "structure": {"cell": {"a": 4.439, "c": 7.16}, "sites": [["Yb", "2a", 0, 0, 0], ["Ga", "2c", "1/3", "2/3", 0.25], ["Al", "2d", "1/3", "2/3", 0.75]], "relaxed_in": "r²SCAN", "starting_structure": "a calculated one from the Materials Project"}, "values": {"mean_charges_e": {"Yb": 1.27, "Ga": -1.88, "Al": 0.6}, "mean_basin_volumes_Å3": {"Yb": 16.7, "Ga": 28.5, "Al": 15.9}}, "ground_state": {"method": "r²SCAN", "program": "our DFT code", "energy_above_hull_meV_per_atom": 39, "magnetic_order": "none"}, "notes_on_the_results": {"notes": ["The remaining notes are on the crystal's structure and ground state.", "Another structure of this formula, one built by analogy with a form of TmGaAl, in space group C2/m, lies 7 meV per atom below the crystal.", "Spin–orbit coupling takes the ground state's density of states at the Fermi level from 0.66 to 2.09 per eV per atom. So large a change may come from a sharp peak, and is then unreliable."]}, "run_times": {"this_property": ["Our DFT code, r²SCAN single point with Bader charges (6 atoms, 847 k-points): 17 s on 4 vCPUs (AMD EPYC)."]}}